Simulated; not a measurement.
{"formula": "La6GaSb2", "space_group": "P-62m", "property": "orbital make-up of the electronic states", "method": {"name": "r²SCAN+rVV10, with Löwdin's projections of the states", "program": "our DFT code", "known_error": "In our tests on 61 crystals, our DFT code and VASP agreed within 0.05 eV on a centre and 1 point on a share nine times in ten, but another choice of orbitals often changes a share by 10 to 60% of itself, and typically moves a centre by 0.1 eV, or by 0.3 for an early metal's d and 0.7 for a metal's p."}, "notes": ["Our DFT code projects the states on free atoms' orbitals, made orthogonal by Löwdin's method, and our own script averages over energy, so counts and shares are approximate.", "A shell's centre is the mean energy of the middle 80% of its filled states, over all its element's atoms, and its marks are the means around their 10% and 90% points. Its count includes its share of the bonds, so a formally empty shell has one too.", "Energies are from the Fermi level, and states are counted down to −12 eV, or −17 for La 5d, Ga 4s, Ga 4p, Sb 5s and Sb 5p. A shell may have gaps between its marks, so its centre is a mean and needn't be a level. Weight in a distant band can pull a mark far out, and the centre too.", "Densities of states are of both spins, and are converged to about 5%, except beside narrow peaks and in dips. Those at the Fermi level are averaged over about 0.1 eV, so beside a steep edge they take in its tail.", "The rest of the states lies in shells that aren't named, such as most elements' outer s, or in no orbital, as between the atoms. Most metals' empty p shells aren't projected on, so their neighbours' counts and shares take in part of that weight.", "The d shell of La is wide enough to take in part of the neighbours' states, so its weight in the filled states and at the Fermi level can be too high.", "The f shell of La is empty in the free atom, so its count is mixed in from other states, and its weight in the filled states and at the Fermi level depends much on the projection.", "These states are calculated without spin–orbit coupling, which would split Sb 5p.", "The remaining notes are on the crystal's structure and ground state.", "r²SCAN+rVV10 can give a metal moments that are too large, or that the real one lacks, and can choose the wrong order."], "values": {"filled_shells": {"La 5d": {"electrons_per_atom": 2.2, "centre_eV": -1.62, "lower_mark_eV": -4.8, "upper_mark_eV": -0.4}, "La 4f": {"electrons_per_atom": 0.1, "centre_eV": -1.28, "lower_mark_eV": -3.4, "upper_mark_eV": -0.3}, "Ga 4s": {"electrons_per_atom": 1.2, "centre_eV": -5.8, "lower_mark_eV": -6.0, "upper_mark_eV": -4.9}, "Ga 4p": {"electrons_per_atom": 2.2, "centre_eV": -1.21, "lower_mark_eV": -2.2, "upper_mark_eV": -0.6}, "Sb 5s": {"electrons_per_atom": 1.5, "centre_eV": -9.39, "lower_mark_eV": -9.6, "upper_mark_eV": -9.1}, "Sb 5p": {"electrons_per_atom": 3.7, "centre_eV": -2.72, "lower_mark_eV": -3.5, "upper_mark_eV": -1.6}}, "states_at_the_fermi_level_per_eV_per_atom": 0.52, "mean_states_per_eV_per_atom_in_ranges_from_the_fermi_level": {"−1.5 to 0 eV": 0.82, "−0.3 to 0 eV": 0.46, "0 to 0.3 eV": 0.95, "0 to 1.5 eV": 1.42}, "shares_at_the_fermi_level_percent": {"La 5d": 78, "La 4f": 7, "Ga 4p": 3, "Sb 5p": 3, "the rest": 7}, "states_at_the_fermi_level_per_eV_per_atom_of_its_element": {"La 5d": 0.61, "La 4f": 0.057, "Ga 4s": 0.01, "Ga 4p": 0.16, "Sb 5s": 0.008, "Sb 5p": 0.071}}, "structure": {"cell": {"a": 8.661, "c": 4.552}, "sites": [["La", "3f", 0.4118, 0, 0], ["La", "3g", 0.7544, 0, 0.5], ["Ga", "1a", 0, 0, 0], ["Sb", "2d", "1/3", "2/3", 0.5]], "relaxed_in": "r²SCAN+rVV10", "starting_structure": "a calculated one from the Alexandria database"}, "ground_state": {"method": "r²SCAN+rVV10", "program": "our DFT code", "energy_above_hull_meV_per_atom": 1, "magnetic_order": "ferromagnetic"}, "notes_on_the_results": {"notes": ["Within 1.5 eV of the Fermi level the density of states, per eV and atom and averaged over about 0.1 eV, is highest (3.56) at the upper end of that range. Within 1.5 eV of the Fermi level it is lowest (0.40) at −0.10 eV."]}, "run_times": {"this_property": ["Our DFT code, r²SCAN+rVV10 single point with density of states, 2 runs (9 atoms, 200 k-points, 1,215-point k-mesh for the density of states, spin-polarised): 94 s to 2.3 min each on 16 vCPUs (AMD EPYC)."]}}